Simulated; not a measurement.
{"formula": "TiSnO3", "space_group": "P2_1/m", "property": "point defect", "of": {"defect": "Sn on Ti's site"}, "method": {"name": "HSE06 supercell at one k-point, with the atoms held where r²SCAN+rVV10 left them after a search in PBEsol, and corrected for its size", "program": "VASP 6.6.1, with our DFT code for the band gap and the permittivities, and pydefect 0.10.1 for the correction"}, "notes": ["Charges from +2 to −2 were calculated, in a supercell of 60 atoms whose images lie 9.6 Å apart. There, at one mean-value k-point, away from Γ, VASP relaxed 18 defect structures with PBEsol, and then, with r²SCAN+rVV10, the best at each charge that the defect held. A relaxation stops, often at its first step in the second functional, once it is predicted to gain under 4 meV more in the first or 8 meV in the second, and that gain is counted. One that runs out of steps may have up to 50 meV left. The size correction (after Kumagai and Oba) uses a static permittivity of 11 to 38 by axis.", "VASP then ran HSE06 on six of the defect's structures and on the perfect cell, with the atoms held. Those are the states that were stable in r²SCAN or might become so, and the hybrid hasn't tested any other charge. The valence-band top is the perfect cell's highest level, moved by r²SCAN's step from its k-point to the true top, and the gap of 3.1 eV is HSE06's by our DFT code. These values leave out spin–orbit coupling, which hardly changes the ground state's gap.", "An electron that might trap itself beside it wasn't sought. This Sn has no valence electron left to give once the defect's charge is 0, so at +2 the further holes are on the host's atoms. Only the nearest neighbours are listed, so longer bonds may be left out.", "In such a compound of Ti, HSE06's gap may be too wide as well as too narrow, and the levels' depths err with it.", "The remaining notes are on the crystal's structure and ground state.", "The gap in r²SCAN+rVV10 is typically 20 to 30% too narrow, by our tests."], "caution": "Some of these results are doubtful; see the notes after them.", "structure": {"cell": {"a": 6.151, "b": 3.658, "c": 6.702, "beta": 111.4}, "sites": [["Ti", "2e", 0.0178, 0.25, 0.1936], ["Sn", "2e", 0.4196, 0.25, 0.7225], ["O", "2e", 0.0532, 0.25, 0.902], ["O", "2e", 0.3091, 0.25, 0.3865], ["O", "2e", 0.8059, 0.25, 0.3269]], "relaxed_in": "r²SCAN+rVV10", "starting_structure": "a calculated one from the Alexandria database"}, "values": {"host_band_gap_eV": 3.09, "stable_charges": null, "transition_levels": [{"charges": "+2/0", "above_valence_band_eV": null, "below_conduction_band_eV": null}, {"charges": "0/-2", "above_valence_band_eV": null, "below_conduction_band_eV": null}]}, "ground_state": {"method": "r²SCAN+rVV10", "program": "our DFT code", "energy_above_hull_meV_per_atom": 68, "magnetic_order": "none"}, "notes_on_the_results": {"notes": ["The study in r²SCAN has these doubts. At a charge of −2, but for the move of the conduction-band bottom to HSE06's, electrons are bound hardly more deeply than in the perfect crystal, if at all, and may lie on the host. So that charge isn't counted. A hole traps itself beside it by 0.42 eV, and in the perfect crystal by perhaps 0.30 eV, so the defect hardly binds it, and the energy and levels at a charge of +1 aren't counted. Whether a charge more positive than 0 is stable isn't known, since that turns on an energy that this method can't give. Whether a charge more negative than 0 is stable isn't known, since that turns on an energy that this method can't give. The hybrid ran only on its structures, so a level beside a charge of +1 and −2 isn't settled here either.", "As the Fermi level rises through the gap, the defect's charge seems to go from +2 to 0, then −2. (+2/0) isn't settled, and came out 0.44 eV above the valence-band top and 2.65 eV below the conduction-band bottom. It takes more than one electron at once (negative U), and there the charge +1 lies 0.17 eV higher. (0/−2) isn't settled, and came out 2.16 eV above the valence-band top and 0.93 eV below the conduction-band bottom. It takes more than one electron at once (negative U), and there the charge −1 lies 0.63 eV higher.", "Counting from the valence-band top, the study from r²SCAN+rVV10's energies, in the same gap, has (+2/+1) at 0.28 eV; (+1/0) at 0.42 eV; (0/−2) at 1.96 eV. That study's energy at a charge of +1 isn't plain r²SCAN's, whose self-interaction tends to spread a carrier. The trapped hole's energy is taken from its orbital, as calculated in the same structure without that carrier. Not all of that study's levels are settled.", "At a charge of 0, it has 5 O at 1.96 to 2.11 Å, where Ti had 5 O at 1.79 to 2.04 Å. At a charge of −2, it has 4 O at 2.11 to 2.26 Å, where Ti had 5 O at 1.79 to 2.04 Å (of which 1 O is now 2.66 Å away), and lies 0.5 Å off the site, and one O atom has moved 1.3 Å off its site. At a charge of +2, it has 5 O at 1.97 to 2.10 Å, where Ti had 5 O at 1.79 to 2.04 Å.", "At a charge of −2, HSE06 leaves a force of 0.7 eV/Å, net of any in the perfect cell, on an atom, so that state might gain up to some tenths of an eV by relaxing. With self-interaction taken out, the study in r²SCAN traps a hole 0.42 eV from the valence-band top, at a charge of +1. Methods can differ by half an eV or more on such a carrier, even on one structure.", "The remaining notes are on the crystal's structure and ground state.", "Another structure of this formula, one from the Materials Project in space group R-3, lies 41 meV per atom below the crystal."], "on_the_method": {"known_error": "This sort of defect wasn't checked systematically, but donors' levels deeper than 0.1 eV were 0.3 eV from measured ones on average, and anion vacancies' 0.5 eV."}}, "run_times": {"this_property": ["Our DFT code, r²SCAN single point, 2 runs (10 atoms): 5 s (80 k-points) and 7 s (270 k-points) on 4 vCPUs (AMD EPYC).", "Our DFT code, r²SCAN single point with band energies, 2 runs (10 atoms, 80 k-points): 5 s (bands at 19 k-points) and 9 s (bands at 138 k-points) on 4 vCPUs (AMD EPYC).", "Our DFT code, HSE06 single point with band energies (10 atoms, 80 k-points, bands at 5 k-points): 61 s on 16 vCPUs (AMD EPYC).", "Our DFT code, r²SCAN single point with band energies (10 atoms, 128 k-points, bands at 4 k-points): 8 s on 4 vCPUs (AMD EPYC).", "Our DFT code, r²SCAN DFPT Γ-point phonons, permittivity and Born charges with their ground state (10 atoms, 96 k-points, further k-points of its own for the field's response): 33 s on 16 vCPUs (Intel Xeon).", "pydefect, finite-size charge corrections, 29 runs: 2 to 4 s each on 4 vCPUs, summing to 67 s.", "Its runs, timed or not, include those on the perfect crystal, and the semilocal search for the defect's structures."]}}